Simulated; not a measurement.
{"step": "HCOOH* + O* → HCOO* + OH*", "face": "Mo(111)", "about": "Part of a network of reactions for the thermal atomic layer deposition of Mo on itself. The slab was cut from the crystal at rev-vdW-DF2's lattice (a = 3.149 Å), and is 9.7 Å thick, with its lowest 50% of atoms held. In rev-vdW-DF2 its surface energy is 8% above that of the lowest face that was tried, (110). In rev-vdW-DF2's tests of this slab with Cl, CO and an adatom, a finer k-mesh than the energies' moved an energy of adsorption by up to 0.03 eV (1.5%), a wider cell (where the site was the same) by 0.010 eV (0.6%), and more held layers by 0.06 eV (3.7%), where the percentages are of those energies' mean size.", "method": "Plane-wave PAW DFT in our DFT code. rev-vdW-DF2 made the structures and vibrations, from starts that learned potentials proposed, and r²SCAN+rVV10, optB88-vdW and RPBE are single points on those structures. optB88-vdW is close kin to rev-vdW-DF2, so their agreement shows little, and RPBE has no dispersion, so it binds large fragments too weakly. A star marks what is adsorbed. Each fragment is alone in its cell on a clean face, where a film that grows is crowded and rough. Energies are electronic, with no zero-point energy unless they say so. The slab is Mo84, with its lowest 42 atoms held, in a cell of 1.20 nm² by 25 Å, with a dipole correction. Its k-mesh is 2×2 shifted for structures and 3×3 shifted for energies, which are extrapolated from a Gaussian smearing of 0.2 eV. Each energy had a search for lower electronic states. rev-vdW-DF2's also tested for a magnet, and the other methods have spin only where it found one. Wavenumbers are with the slab held still, so by the reduced mass the stretch of a bond to one of its atoms is too low, by up to about half where that atom is much the lighter. Reactants and products are each at their lowest found, and apart, from runs that aren't among those timed here. Atoms count as bonded within 1.22 times the sum of their covalent radii plus 0.1 Å, and hollows of different stacking aren't told apart.", "search": "The learned potential PET-MAD began 18 scans and 40 guesses with the bonds half made, and refined the lowest, which it also tried at 24 other places. Another learned potential climbed from 32 copies of the lowest tops. DFT tried 4 of the lowest paths, and a lower one may exist. Moves between sites and conformers are taken to be faster than the step. One calculator jumped between all these structures, which is the likely cause of any warning on its trajectory's energy.", "known_errors": ["Against 15 barriers of small molecules on Ru, Rh, Ir and NiAl, derived from measurements (three are those of functionals that match molecular beams, one of them RPBE), the mean absolute error was 0.41 eV (46% of the mean size) in rev-vdW-DF2, 0.50 (55%) in r²SCAN+rVV10, 0.35 (39%) in optB88-vdW and 0.16 (18%) in RPBE. On average rev-vdW-DF2 put the 7 from the gas 0.56 eV (77%) too low, the 5 splittings on the surface 0.29 eV (31%) too low and the 3 recombinations 0.28 eV (22%) too high. In rev-vdW-DF2, 29 differences between them of over 0.2 eV (0.87 on average) were 58% off, and 86% had the right sign. So rev-vdW-DF2 missed our pass mark (0.2 eV and 25%, with differences under 50% off and 85% right in sign). RPBE met it. Trends between faces are barely tested. No measured case had a halogen, a precursor or a large ligand, or was on Mo or a silicide.", "A random 162 steps were searched again on PET-MAD alone, about three times as hard and from another seed. In rev-vdW-DF2 its top was over 0.1 eV lower (about 14% of a typical barrier) in 24, and that much higher in 11. Only 10 of the lower ones were converged saddles that lead to the products, and those were at most 0.5 eV lower.", "As a test of the program alone, VASP made r²SCAN+rVV10 single points on the same structures for 1099 steps of smaller fragments without spin. Its barriers differed from our DFT code's by a mean 0.004 eV (0.6% of their mean size), and by at most 0.03."], "outcome": "The top is a saddle that was converged on DFT's forces, with a negative curvature along its mode. DFT relaxations from its two sides gave the structures before and after it. Those could stop at 0.05 eV/Å, so either may be a shelf and no true minimum.", "top_above_the_reactants_eV": {"rev-vdW-DF2": 0.01, "r²SCAN+rVV10": 0.03, "optB88-vdW": 0.02, "RPBE": -0.12, "range": "0.15 eV, of values near zero (0.02 eV without RPBE)"}, "reaction_energy_eV": {"rev-vdW-DF2": -0.44, "r²SCAN+rVV10": -0.55, "optB88-vdW": -0.5, "RPBE": -0.68, "range": "0.24 eV, 44% of their mean size (0.11 eV without RPBE)", "signs": "agree"}, "rates": {"about": "By transition-state theory, at kT/h over the highest in free energy of the top and the two sides, with no tunnelling, diffusion or count of equivalent paths. Where two fragments meet, a constant is per site, and is to be multiplied by both coverages. The adsorbate's atoms vibrate harmonically on a rigid slab, with imaginary modes and those under 50 cm⁻¹ raised to that, which understates the entropy of what is loosely bound.", "°C": [200, 300, 400], "forward": {"rev-vdW-DF2_zero_point_change_to_the_top_eV": -0.08, "rev-vdW-DF2_prefactor_over_the_top_at_300_°C_per_s": "1.8e+12", "log10_rate_constant_per_s": {"rev-vdW-DF2": [13.0, 12.9, 12.8], "r²SCAN+rVV10": [12.8, 12.7, 12.6], "optB88-vdW": [12.9, 12.8, 12.7], "RPBE": [13.0, 13.1, 13.1], "range": [0.2, 0.4, 0.5], "range_without_RPBE": [0.2, 0.2, 0.2]}}, "backward": {"rev-vdW-DF2_zero_point_change_to_the_top_eV": -0.12, "rev-vdW-DF2_prefactor_over_the_top_at_300_°C_per_s": "6.2e+11", "log10_rate_constant_per_s": {"rev-vdW-DF2": [8.2, 8.9, 9.3], "r²SCAN+rVV10": [7.0, 7.8, 8.4], "optB88-vdW": [7.6, 8.3, 8.8], "RPBE": [5.7, 6.9, 7.8], "range": [2.5, 2.0, 1.5], "range_without_RPBE": [1.2, 1.1, 0.9]}}}, "in_rev-vdW-DF2": {"apart": {"HCOOH*": "O to 1 Mo (×2); C to 2 Mo", "O*": "O to 4 Mo", "OH*": "O to 2 Mo", "HCOO*": "O to 2 Mo; O to 1 Mo"}, "along_the_path": {"before": {"eV_against_the_top_on_the_structures_mesh": -0.02, "parting_O4–H5_Å": 1.02, "forming_H5–O6_Å": 1.66, "bonded": "O to 1 Mo (×2); C to 2 Mo; O to 2 Mo"}, "top": {"eV_against_the_top_on_the_structures_mesh": 0.0, "parting_O4–H5_Å": 1.13, "forming_H5–O6_Å": 1.36, "bonded": "O to 1 Mo (×2); C to 2 Mo; O to 2 Mo"}, "after": {"eV_against_the_top_on_the_structures_mesh": -0.41, "parting_O4–H5_Å": 2.03, "forming_H5–O6_Å": 0.99, "bonded": "O to 1 Mo (×2); C to 2 Mo; O to 2 Mo"}}, "at_the_top": {"bonds_to_the_slab_Å": {"O1–Mo(s)": [1.95], "C2–Mo(s)": [2.43, 2.43], "O4–Mo(s)": [2.13], "O6–Mo(s)": [1.97, 2.08]}, "own_bonds_Å": {"O1–C2": 1.38, "C2–H3": 1.1, "C2–O4": 1.44, "O4–H5": 1.13}, "bader_charge_e": -1.87, "bader_charges_e": {"O1": -1.03, "C2": 0.7, "H3": 0.04, "O4": -1.09, "H5": 0.62, "O6": -1.1}, "work_function_eV": {"clean": 4.27, "with_it": 4.56}, "d_band_centre_of_the_bonded_atoms_when_clean_eV": -0.14, "largest_move_of_a_slab_atom_Å": 0.23, "wavenumbers_cm-1": "609i 127 150 203 296 307 391 422 475 591 797 857 959 1102 1149 1280 1552 2912", "structure_Å": "O1 0.00 0.00 1.97; C2 -0.40 1.26 1.59; H3 -1.27 1.59 2.18; O4 0.62 2.27 1.77; H5 1.70 1.98 1.63; O6 2.98 2.03 1.20; Mo(s) -0.31 -0.72 0.18; Mo(s) -1.21 1.56 -0.68; Mo(s) 0.39 3.55 0.07; Mo(s) 2.97 3.05 -0.61; Mo(s) 3.78 0.63 0.07"}}, "notes": ["In RPBE the top lies below the reactants or the products, so the barrier is only the rise to the higher of those."], "run_times": ["a search for a fragment's poses with the learned potential PET-MAD (89 atoms): 420 s on 16 vCPUs (AMD EPYC).", "a search for a step's saddles with the learned potential PET-MAD (90 atoms): 2,157 s on 16 vCPUs (Intel Xeon).", "rev-vdW-DF2 search for a saddle and its ends in our DFT code, with the learned potential PET-MAD choosing the steps, 2 runs (90 atoms): 529 to 1,311 s each on 16 vCPUs (AMD EPYC, Intel Xeon).", "rev-vdW-DF2 relaxation of a slab in our DFT code (84 atoms): 71 s on 16 vCPUs (Intel Xeon).", "rev-vdW-DF2 single point on a slab in our DFT code, with a search for lower electronic states, 3 runs (84 to 90 atoms): 55 to 929 s each on 16 vCPUs (AMD EPYC, Intel Xeon).", "r²SCAN+rVV10 single point on a slab in our DFT code, with a search for lower electronic states, 2 runs (84 to 90 atoms): 183 to 361 s each on 16 vCPUs (AMD EPYC).", "optB88-vdW single point on a slab in our DFT code, with a search for lower electronic states, 2 runs (84 to 90 atoms): 81 to 162 s each on 16 vCPUs (Intel Xeon).", "RPBE single point on a slab in our DFT code, with a search for lower electronic states, 2 runs (84 to 90 atoms): 122 to 168 s each on 16 vCPUs (Intel Xeon).", "searches for saddles and their ends with a learned potential, and not DFT (90 atoms): 24 s on one shared H100.", "rev-vdW-DF2 force constants of an adsorbate by finite differences in our DFT code (90 atoms): 1,392 s on 16 vCPUs (AMD EPYC)."]}